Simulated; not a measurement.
{"formula": "Ca3Cu2Zn2As4", "space_group": "P-3m1", "property": "point defect", "of": {"defect": "C on As's site", "site": ["As", "2d", "1/3", "2/3", 0.3876]}, "method": {"name": "r²SCAN supercell at one k-point, searched from several starting structures in PBEsol, corrected for its size, and set against HSE06's band edges", "program": "VASP 6.6.1, with our DFT code for the band edges and the permittivity, and pydefect 0.10.1 for the correction", "known_error": "Twenty-four acceptors' levels were 0.26 eV from measured ones on average, and mostly too deep; formation energies were 0.5 eV off for Schottky and Frenkel pairs, nearly all in halides, and a like calculation of neutral oxygen vacancies was 0.8 eV off."}, "notes": ["Only the nearest neighbours are listed, so longer bonds may be left out."], "caution": "Some of these results are doubtful; see the notes after them.", "structure": {"cell": {"a": 4.155, "c": 14.911}, "sites": [["Ca", "1a", 0, 0, 0], ["Ca", "2c", 0, 0, 0.2661], ["Cu", "2d", "1/3", "2/3", 0.1347], ["Zn", "2d", "1/3", "2/3", 0.5616], ["As", "2d", "1/3", "2/3", 0.3876], ["As", "2d", "1/3", "2/3", 0.8669]], "relaxed_in": "r²SCAN", "starting_structure": "a calculated one from the Open Quantum Materials Database"}, "values": {"host_band_gap_eV": 0.67, "stable_charges": [0, -1], "transition_levels": [{"charges": "0/-1", "above_valence_band_eV": 0.01, "below_conduction_band_eV": 0.66, "kind": "shallow acceptor"}], "formation_energy_with_fermi_level_at_valence_band_top_eV": {"0": 2.2, "-1": 2.21}, "formation_energy_with_fermi_level_in_mid_gap_eV": 1.88, "growth_for_these_energies": {"favours_the_defect": "most", "chemical_potentials_from_elements_at_0_K_eV": {"C": 0.0, "As": -0.84}, "in_equilibrium_with": ["elemental C", "solid CaCuAs from the Materials Project", "solid Cu₃Zn (structure by analogy)", "solid Ca₂ZnAs₂ (structure by analogy)"]}}, "ground_state": {"method": "r²SCAN", "program": "our DFT code", "energy_above_hull_meV_per_atom": 0, "magnetic_order": "none"}, "notes_on_the_results": {"notes": ["Charges from +1 to −1 were calculated, in a supercell of 77 atoms whose images lie 11.0 Å apart. There, at one mean-value k-point, away from Γ, VASP relaxed nine defect structures with PBEsol, and then, with r²SCAN, the best at each charge that the defect held. A relaxation stops, often at its first step in the second functional, once it is predicted to gain under 4 meV more in the first or 8 meV in the second, and that gain is counted. One that runs out of steps may have up to 50 meV left. The size correction (after Kumagai and Oba) uses a static permittivity of 17 to 21 by axis, from our DFT code's perturbation theory with r²SCAN. That functional gives this crystal a direct gap of only 0.21 eV, so the permittivity is a rough one, from a coarse k-mesh that avoids the points of high symmetry. Of two sites it is on the one that is lowest at a charge of −1, by 0.97 eV in PBEsol. Its other charges were started only there, and on another site its levels may differ.", "Aligned by the mean electrostatic potential, HSE06's valence-band top lies 0.24 eV below r²SCAN's, and its conduction-band bottom 0.21 eV above r²SCAN's, whose gap is 0.21 eV with the supercell's settings. Unless it is said below, a deep level stays put while those edges move, so its depth changes by that edge's shift.", "The level (0/−1) is shallow: no deeper state of its hole was found by a search that began in PBEsol, and a hydrogen-like model with a calculated band mass of 0.25 free-electron masses binds it by under 0.01 eV.", "At a charge of −1, it has 4 Zn at 2.10 to 2.32 Å and 3 Ca at 2.84 Å, where As had 4 Zn at 2.52 to 2.59 Å and 3 Ca at 3.01 Å.", "The remaining notes are on the crystal's structure and ground state.", "In r²SCAN, a gap as narrow as this crystal's is often half the real one, or less."]}, "run_times": {"this_property": ["Our DFT code, r²SCAN single point (11 atoms, 72 k-points): 8 s on 4 vCPUs (AMD EPYC).", "Our DFT code, HSE06 single point with band energies, 3 runs (11 atoms, 98 k-points): from 69 s (bands at 1 k-point) to 2.2 min (bands at 4 k-points) on 16 vCPUs (AMD EPYC), summing to 4.7 min.", "Our DFT code, r²SCAN single point with band energies (11 atoms, 98 k-points, bands at 4 k-points): 7 s on 4 vCPUs (AMD EPYC).", "Our DFT code, r²SCAN DFPT permittivity and Born charges with their ground state (11 atoms, 54 k-points): 3.0 min on 16 vCPUs (AMD EPYC).", "Our DFT code, r²SCAN DFPT Γ-point phonons with their ground state (11 atoms, 54 k-points): 8.1 min on 16 vCPUs (AMD EPYC).", "pydefect, finite-size charge corrections, 8 runs: 2 to 4 s each on 4 vCPUs (AMD EPYC), summing to 19 s.", "Its runs, timed or not, include those on the perfect crystal, and any on an element, but not those behind its hull of competing phases."]}}